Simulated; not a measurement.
{"formula": "Sc2SiAs", "space_group": "Cmcm", "property": "relaxed structure and formation energy", "method": {"name": "r²SCAN", "program": "dft", "known_error": "On compounds other than oxides and halides in our tests, it missed measured formation enthalpies by 0.06 eV per atom and volumes by 1.6% on average. Its competing phases and elements may have used any of our builds. Put on one zero, their energies agreed within 0.13 meV per atom in nine of ten, but about one magnetic run in fifty ended in another state."}, "notes": ["A learned potential took the relaxation's first steps, and DFT finished it. No distortion of lower symmetry was looked for, except any that an order of spins or orbitals brings, so the crystal may be unstable against one.", "The hull is built from a list of measured and predicted phases of these elements, in the same method. Most of those were relaxed by a learned potential and then loosely by DFT, which in a few left the potential's cell as it was.", "In our tests the cohesive energies of 22 transition metals missed by 0.4 eV per atom on average, and a compound carries its elements' errors in proportion.", "The states at the Fermi level are averaged over about 0.1 eV.", "A label such as Sc1 counts that element's sites, in the structure's order.", "Our list of phases has no other structure of this formula, so none was compared."], "values": {"formation_energy_eV_per_atom": -1.2, "energy_above_hull_meV_per_atom": 31, "cohesive_energy_eV_per_atom": 5.1, "band_gap_eV": 0.0, "states_at_fermi_level_per_eV_per_atom": 0.3, "unenhanced_sommerfeld_coefficient_mJ_per_K2_per_mol_of_atoms": 0.71, "density_g_per_cm3": 4.12, "volume_Å3_per_atom": 19.44, "magnetic_order": "none", "dimensions_of_bonding": 3, "is_polar": false, "nearest_neighbours_Å": {"Si–Si": 2.48, "Sc–As": 2.61}, "neighbours": {"Sc1": "1 As at 2.61 Å, 6 Si (4 at 2.77 and 2 at 2.91 Å) and 2 Sc at 3.23 Å", "Sc2": "5 As (1 at 2.70 and 4 at 2.73 Å) and 1 Si at 3.02 Å", "Si": "2 Si at 2.48 Å (98° apart) and 7 Sc (4 at 2.77, 2 at 2.91 and 1 at 3.02 Å)", "As": "6 Sc (1 at 2.61, 1 at 2.70 and 4 at 2.73 Å) [AsSc₆ octahedron, angles 87 to 93°]"}, "lowest_mixture_of_other_formulas": [{"formula": "ScAs", "space_group": "Fm-3m", "share_of_atoms": 0.5, "formation_energy_eV_per_atom": -1.593, "structure_is_from": "the Materials Project"}, {"formula": "ScSi", "space_group": "Cmcm", "share_of_atoms": 0.5, "formation_energy_eV_per_atom": -0.87, "structure_is_from": "the Materials Project"}], "energy_above_that_mixture_meV_per_atom": 31}, "structure": {"cell": {"a": 3.968, "b": 20.922, "c": 3.746}, "sites": [["Sc", "4c", 0, 0.063, 0.25], ["Sc", "4c", 0, 0.3166, 0.25], ["Si", "4c", 0, 0.461, 0.25], ["As", "4c", 0, 0.1875, 0.25]], "relaxed_in": "r²SCAN", "before_relaxation": {"source": "a calculated one from the Alexandria database", "space_group": "Cmcm", "cell": {"a": 3.976, "b": 20.935, "c": 3.743}, "sites": [["Sc", "4c", 0, 0.0633, 0.25], ["Sc", "4c", 0, 0.3175, 0.25], ["Si", "4c", 0, 0.4605, 0.25], ["As", "4c", 0, 0.1882, 0.25]]}}, "notes_on_the_results": {"notes": ["Through its 1 As, Sc1 shares corners with 5 Sc (Sc–As–Sc 88 to 180°). Through its 5 As, Sc2 shares edges with 8 Sc, and corners with 9 Sc (Sc–As–Sc 88 to 180°). That count leaves out Si.", "The formation energy is relative to hcp Sc (ferromagnetic in r²SCAN, unlike the real metal; the moments lower that metal by about 40 meV per Sc atom), diamond Si and black As (not its usual form).", "The relaxed crystal is itself among the listed phases, one from Alexandria.", "No lower state came from starting with parallel spins."]}, "run_times": {"relaxation_and_ground_state": ["The learned potential PET-MAD, first guess at the structure, which DFT may not use (8 atoms): 10 s on 4 vCPUs (Intel Xeon).", "r²SCAN single point, 5 runs (8 atoms): from 10 s to 25 s (both of those: 200 k-points, spin-polarised, light settings) on 4 vCPUs, summing to 82 s.", "r²SCAN relaxation (8 atoms, 240 k-points, 6 steps): 21 s on 4 vCPUs (Intel Xeon 6975P-C).", "r²SCAN single point with band energies (8 atoms, 288 k-points, bands at 280 k-points): 50 s on 4 vCPUs (Intel Xeon Platinum 8259CL).", "Together these used 11 vCPU-minutes."]}}